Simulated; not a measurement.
{"formula": "CsPaBr6", "space_group": "R-3m", "property": "Bader charges", "method": {"name": "r²SCAN+rVV10, with Bader's analysis of the density", "program": "our DFT code", "known_error": "In our tests on over 100 crystals, our DFT code's and VASP's mean charges of an element differed by 0.01 e in the median, and by about 0.3 e at most, in perchlorates, where our DFT code's match a calculation with all the electrons."}, "notes": ["A Bader charge is not an oxidation state: in a salt it's usually smaller, and in an alloy it also counts how the atoms share the space.", "Our own script averages the atoms' charges, and gives any maximum of the density on a bond between two like atoms of a non-metal or metalloid to those atoms.", "The values leave out spin–orbit coupling.", "The remaining notes are on the crystal's structure and ground state.", "Few compounds of Pa have been made, so a missing competing phase is likelier than usual.", "Where empty 5f levels set the gap, that in r²SCAN+rVV10 can be far narrower than a hybrid functional's, and we haven't tested it against measurement.", "With spin–orbit coupling a gap in r²SCAN+rVV10 is usually too narrow, so it needn't be nearer the real one than the gap without."], "caution": "The crystal's structure or ground state is in some doubt; see the notes after the results.", "values": {"mean_charges_e": {"Cs": 0.92, "Pa": 2.43, "Br": -0.56}, "mean_basin_volumes_Å3": {"Cs": 44.9, "Pa": 18.8, "Br": 41.2}}, "structure": {"cell": {"a": 7.46, "c": 20.387}, "sites": [["Cs", "3a", 0, 0, 0], ["Pa", "3b", 0, 0, 0.5], ["Br", "18h", 0.1702, 0.8298, 0.4229]], "relaxed_in": "r²SCAN+rVV10", "starting_structure": "a calculated one from the Open Quantum Materials Database"}, "ground_state": {"method": "r²SCAN+rVV10", "program": "our DFT code", "energy_above_hull_meV_per_atom": 63, "magnetic_order": "none"}, "notes_on_the_results": {"notes": ["The basins leave out 5% of the cell, where the density is under 0.001 electrons per bohr³.", "The remaining notes are on the crystal's structure and ground state.", "The crystal lies 63 meV per atom above another structure of this formula, one built by analogy with a form of CsTaI₆, in space group C2/c."]}, "run_times": {"this_property": ["Our DFT code, r²SCAN+rVV10 single point with Bader charges (8 atoms, 5×5×5 k-mesh): 70 s on 4 vCPUs (Intel Xeon)."]}}